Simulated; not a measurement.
{"formula": "LaRhZnIn3", "space_group": "Pmma", "property": "relaxed structure and formation energy", "method": {"name": "r²SCAN", "program": "dft", "known_error": "On alloys and other crystals with few anions or none in our tests, it missed measured formation enthalpies by 0.05 eV per atom and volumes by 1.5% on average. Its competing phases and elements may have used any of our builds. Put on one zero, their energies agreed within 0.13 meV per atom in nine of ten, but about one magnetic run in fifty ended in another state."}, "notes": ["A learned potential took the relaxation's first steps, and DFT finished it. No distortion of lower symmetry was looked for, except any that an order of spins or orbitals brings, so the crystal may be unstable against one.", "The hull is built from a list of measured and predicted phases of these elements, in the same method. Most of those were relaxed by a learned potential and then loosely by DFT, which in a few left the potential's cell as it was.", "In our tests the cohesive energies of 22 transition metals missed by 0.4 eV per atom on average, and a compound carries its elements' errors in proportion.", "The states at the Fermi level are averaged over about 0.1 eV.", "A label such as In1 counts that element's sites, in the structure's order.", "The formation energy is relative to double hcp La, fcc Rh, hcp Zn and tetragonal In.", "Our list of phases has no other structure of this formula, so none was compared."], "values": {"formation_energy_eV_per_atom": -0.615, "energy_above_hull_meV_per_atom": 0, "cohesive_energy_eV_per_atom": 3.62, "band_gap_eV": 0.0, "states_at_fermi_level_per_eV_per_atom": 0.34, "unenhanced_sommerfeld_coefficient_mJ_per_K2_per_mol_of_atoms": 0.8, "density_g_per_cm3": 8.19, "volume_Å3_per_atom": 22.02, "magnetic_order": "none", "dimensions_of_bonding": 3, "is_polar": false, "nearest_neighbours_Å": {"Rh–Zn": 2.49, "Rh–In": 2.8, "La–Rh": 3.14}, "neighbours": {"La": "1 Rh at 3.14 Å, 10 In (2 at 3.30, 4 at 3.39 and 4 at 3.53 Å) and 2 Zn at 3.52 Å", "Rh": "2 Zn at 2.49 Å (110° apart), 6 In (4 at 2.80 and 2 at 2.84 Å) and 1 La at 3.14 Å", "Zn": "2 Rh at 2.49 Å (180° apart), 8 In (4 at 3.01 and 4 at 3.18 Å) and 2 La at 3.52 Å [cuboctahedron]", "In1": "2 Rh at 2.84 Å, 4 Zn at 3.01 Å, 4 In (2 at 3.08 and 2 at 3.14 Å) and 2 La at 3.30 Å [distorted cuboctahedron]", "In2": "2 Rh at 2.80 Å, 4 In at 3.07 to 3.14 Å, 2 Zn at 3.18 Å and 4 La (2 at 3.39 and 2 at 3.53 Å)"}, "lowest_mixture_of_other_formulas": [{"formula": "La4Rh3In16", "space_group": "P4/mmm", "share_of_atoms": 0.479, "formation_energy_eV_per_atom": -0.618, "structure_is_by_analogy": true}, {"formula": "LaRhIn2", "space_group": "Cmcm", "share_of_atoms": 0.25, "formation_energy_eV_per_atom": -0.772, "structure_is_from": "the Materials Project"}, {"formula": "RhZn3", "space_group": "I4/mmm", "share_of_atoms": 0.167, "formation_energy_eV_per_atom": -0.386, "structure_is_from": "Alexandria"}, {"formula": "LaZn2In2", "space_group": "I4/mmm", "share_of_atoms": 0.104, "formation_energy_eV_per_atom": -0.514, "structure_is_by_analogy": true}], "energy_above_that_mixture_meV_per_atom": -9}, "structure": {"cell": {"a": 8.143, "b": 4.358, "c": 7.446}, "sites": [["La", "2e", 0.25, 0, 0.3858], ["Rh", "2e", 0.25, 0, 0.8081], ["Zn", "2a", 0, 0, 0], ["In", "2f", 0.25, 0.5, 0.0527], ["In", "4j", 0.0594, 0.5, 0.6959]], "relaxed_in": "r²SCAN", "before_relaxation": {"source": "a guess, made by putting other elements into another crystal's structure, and relaxing or resizing it with learned potentials", "space_group": "Pmma", "cell": {"a": 8.167, "b": 4.34, "c": 7.394}, "sites": [["La", "2e", 0.25, 0, 0.3859], ["Rh", "2e", 0.25, 0, 0.8074], ["Zn", "2a", 0, 0, 0], ["In", "2f", 0.25, 0.5, 0.0516], ["In", "4j", 0.0592, 0.5, 0.6942]]}}, "notes_on_the_results": {"notes": ["The relaxed crystal is itself among the listed phases, one built by analogy with a form of CeMgRhIn₃.", "No lower state came from starting with parallel or opposed spins."]}, "run_times": {"relaxation_and_ground_state": ["The learned potential PET-MAD, first guess at the structure, which DFT may not use (12 atoms): 16 s on 4 vCPUs (AMD EPYC).", "r²SCAN single point, 6 runs (12 atoms): from 16 s (128 k-points, light settings) to 33 s (128 k-points, spin-polarised, light settings) on 4 vCPUs (AMD EPYC), summing to 2.4 min.", "r²SCAN single point, 5 runs: from 12 s (12 atoms, 350 k-points) to 24 s (24 atoms, 64 k-points, spin-polarised, light settings) on 16 vCPUs (AMD EPYC), summing to 1.7 min.", "r²SCAN relaxation, 2 runs (12 atoms, 5 steps): 13 s (160 k-points) and 24 s (350 k-points) on 16 vCPUs (AMD EPYC).", "r²SCAN single point with band energies (12 atoms, 168 k-points, bands at 170 k-points): 16 s on 16 vCPUs (AMD EPYC).", "Together these used 52 vCPU-minutes."]}}